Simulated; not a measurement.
{"formula": "VO2F", "space_group": "Pbcm", "property": "relaxed structure and formation energy", "method": {"name": "r²SCAN+rVV10", "program": "dft", "known_error": "On crystals of molecules or chains in our tests, it missed measured formation enthalpies by 0.07 eV per atom and volumes by 3% on average. Its competing phases and elements may have used any of our builds. Put on one zero, their energies agreed within 0.13 meV per atom in nine of ten, but about one magnetic run in fifty ended in another state."}, "notes": ["The hull is built from a list of measured and predicted phases of these elements, in the same method. Most of those were relaxed by a learned potential and then loosely by DFT, which in a few left the potential's cell as it was.", "In our tests the cohesive energies of 22 transition metals missed by 0.4 eV per atom on average, and a compound carries its elements' errors in proportion.", "A label such as O1 counts that element's sites, in the structure's order.", "The formation energy is relative to bcc V, O₂ molecules and F₂ molecules.", "In our tests on thirteen oxides of pentavalent V, the gap in r²SCAN was from 13% narrower than the measured one to 30% wider, and more often wider."], "structure": {"cell": {"a": 6.943, "b": 5.469, "c": 5.892}, "sites": [["V", "4d", 0.2293, 0.0906, 0.25], ["O", "4c", 0.2892, 0.25, 0], ["O", "4d", 0.0086, 0.0244, 0.25], ["F", "4d", 0.3527, 0.8144, 0.25]], "relaxed_in": "r²SCAN+rVV10", "before_relaxation": {"source": "a calculated one from the Alexandria database", "space_group": "P2_1/c", "cell": {"a": 7.527, "b": 6.027, "c": 5.956, "beta": 90.61}, "sites": [["V", "4e", 0.229, 0.0983, 0.2514], ["O", "4e", 0.0203, 0.0405, 0.2493], ["O", "4e", 0.2831, 0.2497, 0.0019], ["F", "4e", 0.3481, 0.655, 0.7532]]}}, "values": {"formation_energy_eV_per_atom": -2.628, "energy_above_hull_meV_per_atom": 44, "cohesive_energy_eV_per_atom": 5.51, "band_gap_eV": 3.14, "gap_is_direct": true, "least_direct_gap_eV": 3.14, "density_g_per_cm3": 3.03, "volume_Å3_per_atom": 13.98, "magnetic_order": "none", "dimensions_of_bonding": 1, "is_polar": false, "nearest_neighbours_Å": {"V–O": 1.57, "V–F": 1.74}, "neighbours": {"V": "3 O (1 at 1.57 and 2 at 1.76 Å) and 1 F at 1.74 Å [VO₃F tetrahedron, uneven bonds, angles 106 to 114°]", "O1": "2 V at 1.76 Å (153° apart)", "O2": "1 V at 1.57 Å", "F": "1 V at 1.74 Å"}, "shortest_distances_of_other_pairs_Å": {"V–V": 3.42}, "lowest_mixture_of_other_formulas": [{"formula": "V2O3F4", "space_group": "C2/c", "share_of_atoms": 0.562, "formation_energy_eV_per_atom": -2.801, "structure_is_from": "our own calculations"}, {"formula": "V2O5", "space_group": "P4/n", "share_of_atoms": 0.438, "formation_energy_eV_per_atom": -2.507, "structure_is_from": "our own calculations"}], "energy_above_that_mixture_meV_per_atom": 44}, "notes_on_the_results": {"notes": ["DFT reaches this structure both by itself and after a learned potential has taken the relaxation's first steps. No distortion of lower symmetry was looked for, except any that an order of spins or orbitals brings, so the crystal may be unstable against one.", "The crystal's relaxation began in space group P2_1/c with 16 atoms in the primitive cell, and ended within 0.03 Å of the higher symmetry of space group Pbcm.", "Through its 3 O and 1 F, V shares corners with 2 V (V–O–V 153°).", "The strongest bonds, judged by their lengths, form chains, and the shortest contact between those is O–O at 2.74 Å.", "Another structure of this formula, one from the Materials Project in space group Cc, lies 43 meV per atom below the crystal. That structure has a formation energy of −2.671 eV per atom and 11.5 Å³ per atom, and is listed with 8 atoms in its primitive cell. On its own mesh of k-points, that structure's gap is 1.9 eV in r²SCAN+rVV10.", "The V₂O₅ in the mixture lies 13 meV per atom below a measured form, which is in space group Pmmn (COD 2020756).", "No moments survive from a start with parallel spins.", "The band gap is direct, at Γ. The conduction bands are as low at the zone-boundary point k = (0.5, 0, 0), to within 0.01 eV. Here k is in the reciprocal axes of the conventional cell."]}, "run_times": {"relaxation_and_ground_state": ["The learned potential PET-OMat, first guess at the structure, which DFT may not use (16 atoms): 9 s on 4 vCPUs (AMD EPYC).", "r²SCAN+rVV10 single point, 2 runs (16 atoms, 36 k-points, spin-polarised): 23 to 24 s each on 4 vCPUs (Intel Xeon).", "r²SCAN+rVV10 relaxation, 5 runs (16 atoms): from 5 s (36 k-points, 3 steps) to 15 s (160 k-points, 2 steps) on 16 vCPUs, summing to 47 s.", "r²SCAN+rVV10 single point with band energies (16 atoms, 48 k-points, bands at 72 k-points): 7 s on 16 vCPUs (Intel Xeon).", "r²SCAN+rVV10 single point with band energies (16 atoms, 48 k-points, bands at 8 k-points): 11 s on 4 vCPUs (Intel Xeon).", "Together these used 19 vCPU-minutes."]}}